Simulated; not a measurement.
{"formula": "V5GaC2", "space_group": "Immm", "property": "plasma frequency and Fermi velocity", "method": {"name": "r²SCAN", "program": "The DFT code and BoltzTraP2 26.3.1", "known_error": "In our tests on 28 metals, its plasma frequencies missed the measured ones by 13% in the median and were mostly too high, most of all in the magnets Fe and FeSn, at 1.7 and 2.6 times the measured."}, "notes": ["BoltzTraP2 interpolated the bands from 965 irreducible k-points. The sums over the Fermi surface are at 300 K, without spin–orbit coupling. The plasma frequency is Drude's, unscreened. All electrons are taken to have one mean free path λ, which isn't calculated. Correlations that make electrons heavier are left out."], "values": {"plasma_frequency_eV": 3.18, "rms_fermi_velocity_1e5_m_per_s": 3.38, "resistivity_times_mean_free_path_1e-16_ohm_m2": 17.1, "lowest_plasma_frequency_eV": 2.43, "highest_plasma_frequency_eV": 3.57, "resistivity_times_mean_free_path_along_best_axis_1e-16_ohm_m2": 12.5, "resistivity_times_mean_free_path_along_worst_axis_1e-16_ohm_m2": 29.3}, "structure": {"cell": {"a": 3.057, "b": 5.385, "c": 10.996}, "sites": [["V", "2a", 0, 0, 0], ["V", "8l", 0, 0.2542, 0.3475], ["Ga", "2d", 0.5, 0, 0.5], ["C", "4i", 0, 0, 0.1978]], "relaxed_in": "r²SCAN", "starting_structure": "a calculated one from the Alexandria database"}, "ground_state": {"method": "r²SCAN", "program": "dft", "energy_above_hull_meV_per_atom": 48, "magnetic_order": "none"}, "notes_on_the_results": {"notes": ["The plasma frequency is 3.57 eV along b, 3.43 along a and 2.43 along c, with a root mean square of 3.18. On their own k-mesh, these sums have 0.38 states per eV and atom at the Fermi level.", "The resistivity times λ is 12.5 × 10⁻¹⁶ Ω m² along b, 16.2 along a and 29.3 along c, with a harmonic mean of 17.1."]}, "run_times": {"this_property": ["r²SCAN single point with band energies (8 atoms, 540 k-points, bands at 159 k-points): 14 s on 4 vCPUs (AMD EPYC).", "r²SCAN single point with band energies, 4 runs (8 atoms, 540 k-points): from 10 s to 12 s (both of those: bands at 320 k-points) on 16 vCPUs (AMD EPYC), summing to 45 s.", "BoltzTraP2, band interpolation and Boltzmann transport, 3 runs (8 atoms, 6 bands): from 4 s (159 irreducible k-points) to 7 s (965 irreducible k-points) on 4 vCPUs (Intel Xeon), summing to 15 s.", "Together these used 14 vCPU-minutes."]}}